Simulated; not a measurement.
{"formula": "YNbRh2Bi2", "space_group": "Pmn2_1", "property": "piezoelectric response", "method": {"name": "r²SCAN, from the Berry phases and stresses of strained cells, the Born charges and the vibrations at Γ, at 0 K", "program": "dft", "known_error": "In our tests of r²SCAN on three crystals like wurtzite, d₃₃ was 2 to 20% from the measured one, and a soft crystal's coefficients, or those whose electrons' and atoms' parts largely cancel, can be much further off."}, "notes": ["The coefficients are the independent ones of one domain, in Voigt's notation, with x along a and y in the plane of a and b. e is for a held strain, and d for a free crystal. Both change sign in the inverted crystal.", "The values leave out spin–orbit coupling."], "caution": "The crystal's structure or ground state is in some doubt; see the notes after the results.", "structure": {"cell": {"a": 4.57, "b": 9.1, "c": 6.447}, "sites": [["Y", "2a", 0, 0.1251, 0], ["Nb", "2a", 0, 0.6208, 0.0246], ["Rh", "2a", 0, 0.3917, 0.2824], ["Rh", "2a", 0, 0.8485, 0.237], ["Bi", "2a", 0, 0.1264, 0.4957], ["Bi", "2a", 0, 0.6258, 0.535]], "relaxed_in": "r²SCAN", "starting_structure": "a calculated one from the Open Quantum Materials Database"}, "values": {"largest_longitudinal_e_C_per_m2": 0.65, "largest_longitudinal_d_pC_per_N": 5.7, "largest_shear_d_pC_per_N": 9.8, "size_of_hydrostatic_d_pC_per_N": 1.6, "largest_longitudinal_g_mV_m_per_N": 24.5, "largest_thickness_coupling_k2_percent": 1.0, "largest_shear_thickness_coupling_k2_percent": 2.0, "largest_clamped_film_e31f_C_per_m2": 0.58, "largest_harvesting_figure_GPa": 1.4, "e_C_per_m2": {"e15": 0.48, "e24": -0.3, "e31": 0.62, "e32": -0.23, "e33": 0.21}, "d_pC_per_N": {"d15": 9.8, "d24": -5.9, "d31": 4.8, "d32": -3.9, "d33": 0.7}, "elastic_constants_GPa": {"C11": 188, "C12": 84.9, "C13": 80.6, "C22": 179, "C23": 79.6, "C33": 196, "C44": 49.8, "C55": 48.5, "C66": 51.1}}, "ground_state": {"method": "r²SCAN", "program": "dft", "energy_above_hull_meV_per_atom": 0, "magnetic_order": "none"}, "notes_on_the_results": {"notes": ["The longitudinal e is largest in size along (x, y, z) = (0.79, 0.00, 0.62), at +0.65 C/m². Of that, +0.06 comes from the electrons with the atoms held, and +0.59 from the atoms' shifts.", "A plate's most nearly longitudinal thickness vibration has a coupling k² of up to 1.0%, with the plate's normal along (x, y, z) = (0.79, 0.00, 0.62). Along it, the static permittivity with the cell held is 26.0, and the stiffness against stretching is 184 GPa. A shear thickness vibration's k² is up to 2.0%, with the normal along a. Its motion is along (x, y, z) = (0.00, 0.00, 1.00), with an e of 0.48 C/m² in size and a stiffness at zero field of 48.5 GPa. The static permittivity along that normal is 25.9.", "In a film that its substrate holds in the plane, the transverse coefficient e₃₁,f, which is the charge on its faces for a stretch in the plane, is up to 0.58 C/m² in size, with the film's normal along (x, y, z) = (0.00, 0.53, 0.85). With that normal, e₃₁,f is +0.58 C/m² for a stretch along (x, y, z) = (1.00, 0.00, 0.00), against +0.08 for one across that. Of the +0.58, +0.09 comes from the electrons with the atoms held, and +0.49 from the atoms' shifts. The harvesting figure e₃₁,f²/ε is up to 1.4 GPa, with the normal along (x, y, z) = (0.00, 0.53, 0.85), where the film's relative permittivity is 26.2.", "In size, the largest longitudinal d is 5.7 pC/N, along (x, y, z) = (0.81, 0.00, 0.59). The largest voltage coefficient g of a plate with electrodes on its faces, which is d over the free crystal's permittivity, both along its normal, is 24.5 mV m/N, along (x, y, z) = (0.81, 0.00, 0.59). The largest shear coefficient of any cut is 9.8 pC/N in size, with the field along a, and the shear in a plane that contains the field. The hydrostatic coefficient, which is the polarisation that an equal pressure on all sides gives, is 1.6 pC/N in size. For a field along the polar axis, in whichever sense gives the larger result, the least of the three principal strain coefficients is −3.9 pC/N.", "The remaining notes are on the crystal's structure and ground state.", "Spin–orbit coupling narrows the gap in r²SCAN little, if at all. In our tests on such compounds of Pb, Bi or Po, that gap was typically 20 to 30% narrower than HSE06's, which may itself be too wide."]}, "run_times": {"this_property": ["r²SCAN DFPT Γ-point phonons, permittivity and Born charges with their ground state (12 atoms, 96 k-points, further k-points of its own for the field's response): 3.1 min on 16 vCPUs (Intel Xeon).", "r²SCAN single point with Berry-phase polarisation, 7 runs (12 atoms, 350 k-points): 10 to 39 s each on 16 vCPUs, summing to 2.9 min.", "Together these used 96 vCPU-minutes."]}}